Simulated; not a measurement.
{"formula": "Ag5AlCl8", "space_group": "I-4m2", "property": "effective masses", "method": {"name": "r²SCAN+rVV10 without spin–orbit coupling or phonons, as the bare bands' conductivity masses, averaged over each edge's carriers at 300 K", "program": "The DFT code and BoltzTraP2 26.3.1", "known_error": "In our tests against HSE06 with spin–orbit coupling, r²SCAN's mean masses were 8% off for the electrons of 12 semiconductors and 13% off for the holes of nine, which were mostly too light."}, "notes": ["A carrier's mass is the harmonic mean over directions.", "The distance to the next band is the least at one k-point, among the states within 0.1 eV of the edge.", "Coordinates of k are in the reciprocal axes of the conventional cell.", "The remaining notes are on the crystal's structure and ground state.", "r²SCAN+rVV10 puts Cu's and Ag's filled d levels too high, so such a compound's gap is typically 1 to 2 eV too narrow, and can close."], "values": {"electron_mass_mₑ": 0.5, "electron_masses_by_direction_mₑ": {"in the ab plane": 0.56, "along c": 0.43}, "electron_density_of_states_mass_mₑ": 0.5, "effective_density_of_conduction_states_at_300_K_per_cm3": 8.8e+18, "conduction_bottom_at": "Γ", "distance_to_the_next_conduction_band_eV": 1.69, "hole_mass_mₑ": 2.4, "hole_masses_by_direction_mₑ": {"in the ab plane": 2.6, "along c": 2.1}, "hole_density_of_states_mass_mₑ": 6.5, "effective_density_of_valence_states_at_300_K_per_cm3": 4.2e+20, "valence_top_at": "near k = (0.27, 0.27, 0)", "distance_to_the_next_valence_band_eV": 0.26}, "structure": {"cell": {"a": 8.053, "c": 11.951}, "sites": [["Ag", "2a", 0, 0, 0], ["Ag", "8h", 0.3169, 0.8169, 0.25], ["Al", "2c", 0, 0.5, 0.25], ["Cl", "8i", 0.2851, 0, 0.0864], ["Cl", "8i", 0.2719, 0, 0.6549]], "relaxed_in": "r²SCAN+rVV10", "starting_structure": "a calculated one from the Alexandria database"}, "ground_state": {"method": "r²SCAN+rVV10", "program": "dft", "energy_above_hull_meV_per_atom": 102, "magnetic_order": "none"}, "run_times": {"this_property": ["r²SCAN+rVV10 single point with band energies, 3 runs (14 atoms, 3×3×3 k-mesh): from 9 s (bands at 1 k-point) to 18 s (bands at 23 k-points) on 4 vCPUs (Intel Xeon), summing to 43 s.", "r²SCAN+rVV10 single point with band energies, 4 runs (14 atoms, 3×3×3 k-mesh): from 52 s (bands at 320 k-points) to 84 s (bands at 250 k-points) on 16 vCPUs (Intel Xeon), summing to 4.1 min.", "BoltzTraP2, band interpolation and Boltzmann transport (14 atoms, 5 bands, 372 irreducible k-points): 8 s on 4 vCPUs (AMD EPYC).", "Together these used 69 vCPU-minutes."]}}